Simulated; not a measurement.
{"title": "the first reaction of F• near the Ge–Ge back bond of (*Ge)₂GeF₂, on Ge(111), with one F on each top Ge atom (after 1 F₂)", "sort": "an etchant's first reaction at a bond", "process": "chemical etching, by neutral molecules or atoms in a vacuum, with no ions, light or solvent", "equation": "the surface + F(g) → F (on the site's own Ge46), with none of the surface's bonds parted", "notation": "A star marks an atom that is bound to the rest of the solid, a dot a dangling bond, and (g) one molecule or atom in the gas.", "surface": "Ge(111), with one F on each top Ge atom. It was made from the H-ended face, with F in place of each H. The surface had already been through (*Ge)₃GeF + F₂(g) → (*Ge)₂GeF₂ + *GeF. Each earlier step gave the lowest such product that a search found, whatever its barrier.", "molecules": ["F, fluorine atom"], "method": {"slab": "The slab was cut from the bulk crystal, with 3 bilayers and an H-capped back. The lowest bilayer and its H are held. For this record DFT relaxed all but the 27 held atoms of the slab's 74 (Ge₅₄H₉F₁₁), in a periodic cell of 12.00 by 12.00 Å at 120° (1.25 nm²) that is 25 Å high.", "dft": "Plane-wave PAW DFT, with a cutoff of 570 eV (around which the plane waves fade out), a 2×2 mesh of k-points shifted from Γ by 0.5 and 0.5 of a step, Gaussian smearing of 0.01 eV and a dipole correction. Each gas is one molecule in a box, at the same cutoff. Structures were converged on r²SCAN+rVV10's own forces, to 0.03 eV/Å unless a doubt says otherwise, by our optimiser, in which a learned potential only chooses the next point. Each energy is then a single point with a search for lower electronic states, magnetic ones included. The values in HSE06-D3(BJ), rev-vdW-DF2 and RPBE are such single points on r²SCAN+rVV10's structures, and not those methods' own minima or saddles. RPBE has no dispersion term, so can put a state that dispersion binds, as it does a large adsorbed molecule, far too high.", "search": "Paths were searched with the potential PET-MAD (PET-MAD-S 1.6, learned from r²SCAN without spin), with D3(BJ) added. From 3 choices of reacting atoms it relaxed 118 poses with the bonds half made, tried to climb from 14 of them to saddles, and drove the bonds from 10 other starts, and found 13 paths, repeats included. The choices were of these sorts: at the reacting atom; at its neighbour. One of the lowest paths was then tried in DFT. A lower path, or another reaction altogether, may exist. Any barrier between the gas and the path's start wasn't searched for in DFT. Beside those counts, a second search from 29 new starts, with another learned potential, offered DFT no further path. Paths that begin after some other reaction were refused. That was so for 2 of the first search's tries, so another reaction may come first.", "zero_point_terms": "They are harmonic, from the vibrations of 7 atoms at and around the reacting bonds, with all the others held.", "warnings": "The optimiser's points go through the program's interface for dynamics, which can warn of a trajectory's energy whenever the search jumps to an unrelated structure. A real change of electronic state at a given structure shows against its single point, and is then listed as a doubt."}, "known_errors": ["For five abstractions of H from silanes and germane by H or Br atoms in the gas, whose measured activation energies are 0.03 to 0.22 eV, r²SCAN+rVV10 and HSE06-D3(BJ) gave no barrier, and CCSD(T) on r²SCAN+rVV10's paths was 67% too low, so all missed our mark. The highest step of one atom's removal didn't predict the measured activation energies of eight whole etches of Si and SiO₂, and missed our mark. Three of those, all by halogens or their atoms, had a stage for which no path to a stable product was found, and the other five were off by 0.8 eV on average (about 80%).", "In a random 44 steps with a whole barrier, a harder search from another seed moved that by a mean 0.04 eV (3%), and lowered no highest saddle by over 0.05 eV, but in two it found only a barrier 0.3 or 0.5 eV (5 or 48%) higher. Of eight with a partial or stray path, it lowered one by 1.05 eV (75% of those barriers' mean). Of 11 with no barrier, it gave a saddle in one. ", "Energies are electronic ones, extrapolated to no smearing, with no zero-point, thermal or entropy terms and no spin–orbit coupling. They hold for this slab and coverage, and the slab's size wasn't varied for this case.", "A surface that earlier steps prepared may not be in its lowest form. ", "Only this bond was searched, so the etchant may react more easily at another. "], "doubts": ["Semilocal DFT spreads an unpaired electron too widely, which usually lowers a radical's barriers, and can remove them.", "In the surface before the step F74 lies 1.8 Å under Ge46, where it may not get directly from the gas.", "Some of these results are doubtful; see the notes after them."], "reacting_bonds": {"mechanism_searched": "A search for the cleavage of just this bond found no path from the whole etchant and surface. So this one asked only for the radical's binding to either of its atoms, and the equation tells what followed.", "how_the_search_began": "at the reacting atom", "bonds_to_form": ["Ge46–F75"]}, "outcome": "No barrier was found along this path. DFT followed it downhill to the reacted state. It starts 0.13 eV below the reactants apart, with the gas's nearest atom 3.0 Å from one of the surface's.", "values": [{"quantity": "barrier from the path's start to its end", "definition": "No saddle was found, in r²SCAN+rVV10. The other methods didn't test that.", "eV": {"r²SCAN+rVV10": 0.0}}, {"quantity": "reaction energy", "definition": "The energy of the path's end less that of the reactants apart. It's negative where the step releases energy. The product is the minimum in which this path ends, and may not be the lowest.", "eV": {"r²SCAN+rVV10": -3.1, "HSE06-D3(BJ)": -2.63, "rev-vdW-DF2": -3.38, "RPBE": -2.82}, "agreement": "The slab's 3 methods with dispersion agree on the sign, and span 0.75 eV, or 24% of r²SCAN+rVV10's value. RPBE, without dispersion, has the same sign as r²SCAN+rVV10.", "zero_point_term_to_add_eV": {"r²SCAN+rVV10": 0.05}}], "notes": ["In HSE06-D3(BJ) the atoms' moments differ much from r²SCAN+rVV10's in the path's end."], "states": {"about": "All of these are r²SCAN+rVV10's, unless a key names another method. An atom's number is its place in the cell, and a bonded neighbour is any atom within about 1.3 times the sum of the covalent radii, which at a saddle can be a mere contact. Energies count from the surface before the step, with any arriving gas far away. Bader's charges are left out where their basins were doubtful, and on a slab with covalent bonds between like atoms, where their signs can mislead. Löwdin's are on another scale, and are too positive by the electrons that their orbitals miss, as their mean shows. Atoms' moments are Hirshfeld's. A slab's gap and edges are those of the whole thin slab at its k-points, surface states and underside included, so they aren't the material's own. Those points omit Γ, so they can overstate even the slab's gap, and serve only to compare states. The dipole is the whole cell's, and is positive where its positive end is on top.", "in_order": [{"state": "the surface before the step", "is": "a minimum", "bonded_neighbours_Å": {"Ge46": "F64 1.73, F73 1.75, F74 2.31, Ge37 2.43, Ge40 2.43"}, "loewdin_charges_e": {"Ge46": 1.14, "mean of all atoms": 0.03}, "gap_eV": {"r²SCAN+rVV10": 1.49, "HSE06-D3(BJ)": 1.86}, "band_edges_from_the_vacuum_eV": {"r²SCAN+rVV10": {"highest_filled": -7.54, "lowest_empty": -6.05}, "HSE06-D3(BJ)": {"highest_filled": -7.86, "lowest_empty": -6.0}}, "dipole_e_Å": -1.97}, {"state": "the arriving gas", "is": "an atom of F", "bonded_neighbours_Å": {"F75": "none"}, "loewdin_charges_e": {"F75": 0.0, "mean of all atoms": 0.0}, "moments_muB": {"molecule": 1.0, "F75": 1.0}}, {"state": "the path's start", "is": "no minimum, but the point from which DFT's free relaxation began, as the potential's search placed it", "energy_eV": -0.13, "lengths_Å": {"Ge46–F75": 3.75}}, {"state": "the path's end", "is": "a minimum", "energy_eV": -3.1, "lengths_Å": {"Ge46–F75": 1.78}, "bonded_neighbours_Å": {"Ge46": "F64 1.72, F75 1.78, F73 1.78, F74 2.25, Ge37 2.53, Ge40 2.63", "F75": "Ge46 1.78"}, "loewdin_charges_e": {"Ge46": 1.39, "F75": -0.48, "mean of all atoms": 0.03}, "gap_eV": {"r²SCAN+rVV10": 0.0, "HSE06-D3(BJ)": 0.26}, "dipole_e_Å": -2.16}]}, "structures": {"about": "Positions in Å of the reacting groups and the atoms that hold them, with the vacuum along +z. The minima and saddles are r²SCAN+rVV10's. The slab is periodic in its plane, so two bonded atoms may be printed a cell apart.", "the path's start": "Ge37 1.97 8.23 14.22; Ge40 6.03 8.23 14.20; Ge46 4.01 7.63 15.43; F64 4.04 8.62 16.84; F73 4.03 6.02 16.09; F74 3.99 6.26 13.55; F75 2.21 7.23 18.70", "the path's end": "Ge37 2.08 8.26 14.19; Ge40 5.87 8.22 14.20; Ge46 3.90 7.27 15.65; F64 3.95 8.32 17.01; F73 5.19 6.10 16.02; F74 3.86 6.14 13.70; F75 2.68 6.05 16.08"}, "notes_on_the_results": {"doubts": ["In the path's end the total moment doesn't fit the number of electrons, since levels are partly filled over the k-points. That is no true spin state of one reacting site."]}, "run_times": ["r²SCAN+rVV10 relaxation, with the learned potential PET-MAD choosing the steps, 9 runs (72 to 75 atoms): 61 to 4,834 s each on 16 vCPUs (AMD EPYC, AMD EPYC 9755, Intel Xeon, Intel Xeon 6975P-C).", "r²SCAN+rVV10 single point, with a search for lower electronic states, 11 runs (72 to 75 atoms): 125 to 1,482 s each on 16 vCPUs (AMD EPYC, AMD EPYC 9755, Intel Xeon, Intel Xeon 6975P-C).", "search for the lowest product with the learned potential PET-MAD and D3(BJ), 2 runs (74 to 75 atoms): 159 to 226 s each on 16 vCPUs (AMD EPYC).", "r²SCAN+rVV10 relaxation of a molecule in the DFT code, with the learned potential PET-MAD choosing the steps, 2 runs (1 to 2 atoms): 16 to 19 s each on 8 vCPUs (AMD EPYC).", "r²SCAN+rVV10 single point of a molecule in the DFT code, with a search for lower electronic states, 2 runs (1 to 2 atoms): 18 to 22 s each on 8 vCPUs (AMD EPYC).", "relaxations with the learned potential PET-MAD and D3(BJ) (74 atoms): 151 s on 8 vCPUs (AMD EPYC).", "search for the step's paths with the learned potential PET-MAD and D3(BJ), 2 runs (75 atoms): 498 to 680 s each on 16 vCPUs (AMD EPYC).", "starts for a second search with the learned potential PET-MAD and D3(BJ), 2 runs (75 atoms): 107 to 196 s each on 8 vCPUs (AMD EPYC, Intel Xeon).", "searches for saddles and their ends with a learned potential, and not DFT, 2 runs (75 atoms): 26 s each on one shared H100.", "single points on a second search's paths with the learned potential PET-MAD and D3(BJ) (75 atoms): 38 s on 4 vCPUs (Intel Xeon).", "r²SCAN+rVV10 search for saddles and their ends in the DFT code, with the learned potential PET-MAD choosing the steps, 3 runs (75 atoms): 3,273 to 17,426 s each on 16 vCPUs (AMD EPYC 9755, Intel Xeon).", "rev-vdW-DF2 single point of a molecule in the DFT code, with a search for lower electronic states (1 atoms): 17 s on 8 vCPUs (AMD EPYC).", "RPBE single point of a molecule in the DFT code, with a search for lower electronic states (1 atoms): 8 s on 8 vCPUs (AMD EPYC).", "HSE06-D3(BJ) single point of a molecule in the DFT code, with a search for lower electronic states (1 atoms): 10 s on 8 vCPUs (AMD EPYC).", "rev-vdW-DF2 single point, with a search for lower electronic states, 3 runs (74 to 75 atoms): 132 to 206 s each on 16 vCPUs (AMD EPYC, Intel Xeon, Intel Xeon 6975P-C).", "RPBE single point, with a search for lower electronic states, 3 runs (74 to 75 atoms): 241 to 303 s each on 16 vCPUs (Intel Xeon).", "HSE06-D3(BJ) single point, with a search for lower electronic states, 3 runs (74 to 75 atoms): 24 to 66 s each on one H100.", "r²SCAN+rVV10 force constants by finite differences in the DFT code, 4 runs (74 to 75 atoms): 646 to 3,344 s each on 16 vCPUs (AMD EPYC, Intel Xeon 6975P-C).", "r²SCAN+rVV10 force constants by finite differences in the DFT code (1 atoms): 24 s on 8 vCPUs (AMD EPYC).", "search for open lines to the bond with the learned potential PET-MAD and D3(BJ) (75 atoms): 416 s on 16 vCPUs (Intel Xeon).", "r²SCAN+rVV10 search for a direct attack in the DFT code, with the learned potential PET-MAD choosing the steps, 5 runs (75 atoms): 3,063 to 13,106 s each on 16 vCPUs (AMD EPYC, AMD EPYC 9755, Intel Xeon).", "search for an intact product with the learned potential PET-MAD and D3(BJ) (75 atoms): 302 s on 16 vCPUs (AMD EPYC)."]}